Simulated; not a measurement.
{"formula": "HgZrF6", "space_group": "Fm-3m", "property": "orbital make-up of the electronic states", "method": {"name": "r²SCAN, with Löwdin's projections of the states", "program": "our DFT code", "known_error": "In our tests on 61 crystals, our DFT code and VASP agreed within 0.05 eV on a centre and 1 point on a share nine times in ten, but another choice of orbitals often changes a share by 10 to 60% of itself, and typically moves a centre by 0.1 eV, or by 0.3 for an early metal's d and 0.7 for a metal's p."}, "notes": ["Our DFT code projects the states on free atoms' orbitals, made orthogonal by Löwdin's method, and our own script averages over energy, so counts and shares are approximate.", "A shell's centre is the mean energy of the middle 80% of its filled states, over all its element's atoms, and its marks are the means around their 10% and 90% points. Its count includes its share of the bonds, so a formally empty shell has one too.", "What a shell has below the lowest energy that is counted, as in the 2s bands of N, O and F, is left out, so its count can be short.", "Energies are from the valence-band top, and states are counted down to −12 eV, or −17 for Hg 5d. A shell may have gaps between its marks, so its centre is a mean and needn't be a level. Weight in a distant band can pull a mark far out, and the centre too.", "The shares of the highest filled and the lowest empty state are means over any states that are degenerate with them. Those within 0.3 eV can differ, since a flatter band nearby can outweigh that state.", "These states are calculated without spin–orbit coupling, which would split Hg 5d.", "The remaining notes are on the crystal's structure and ground state.", "The gap of a halide in r²SCAN is typically 25 to 35% too narrow, by our tests.", "With spin–orbit coupling a gap in r²SCAN is usually too narrow, so it needn't be nearer the real one than the gap without."], "caution": "Some of these results are doubtful; see the notes after them.", "structure": {"cell": {"a": 8.607}, "sites": [["Hg", "4a", 0, 0, 0], ["Zr", "4b", 0.5, 0.5, 0.5], ["F", "24e", 0.2662, 0, 0]], "relaxed_in": "r²SCAN", "starting_structure": "a calculated one from the Open Quantum Materials Database"}, "values": {"filled_shells": {"Hg 5d": {"electrons_per_atom": 9.9, "centre_eV": -2.97, "lower_mark_eV": -4.7, "upper_mark_eV": -0.5}, "Zr 4d": {"electrons_per_atom": 1.5, "centre_eV": -2.96, "lower_mark_eV": -4.7, "upper_mark_eV": -1.8}, "F 2p": {"electrons_per_atom": 5.6, "centre_eV": -2.04, "lower_mark_eV": -4.0, "upper_mark_eV": -0.9}}, "shares_within_0.3_eV_of_the_valence_band_top_percent": {"F 2p": 57, "Hg 5d": 40, "Zr 4d": 1, "the rest": 3}, "shares_within_0.3_eV_of_the_conduction_band_bottom_percent": {"F 2p": 11, "Zr 4d": 9, "the rest": 80}, "shares_of_the_highest_filled_state_percent": {"F 2p": 59, "Hg 5d": 38, "the rest": 2}, "shares_of_the_lowest_empty_state_percent": {"Zr 4d": 15, "F 2p": 6, "the rest": 78}}, "ground_state": {"method": "r²SCAN", "program": "our DFT code", "energy_above_hull_meV_per_atom": 68, "magnetic_order": "none"}, "notes_on_the_results": {"notes": ["The rest of the states lies in shells that aren't named, such as most elements' outer s, or in no orbital, as between the atoms. At the conduction-band bottom it is so large that the named shells are a poor description. Most metals' empty p shells aren't projected on, so their neighbours' counts and shares take in part of that weight."]}, "run_times": {"this_property": ["Our DFT code, r²SCAN single point with density of states (8 atoms, 5×5×5 k-mesh, 11×11×11 k-mesh for the density of states): 5 s on 4 vCPUs (AMD EPYC)."]}}